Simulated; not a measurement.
{"formula": "AgAu2GaTe4", "space_group": "I-42m", "property": "electric field gradients and quadrupole couplings", "method": {"name": "r²SCAN+rVV10", "program": "dft", "known_error": "These runs use's own PAW data, which differ from the ground state's."}, "notes": ["The gradients are for atoms at rest. Vzz is the tensor's principal value of largest size. A coupling is the size of eQVzz/h, for the isotope's tabulated quadrupole moment Q (Stone, IAEA, INDC(NDS)-0833, 2021).", "Spin–orbit coupling is left out, which can move the gradients at and beside Au and Te. In our tests it moved some heavy elements' by next to nothing, and Bi's in Bi₂Se₃ by over half."], "caution": "Some of these results are doubtful; see the notes after them.", "values": {"sites": {"Ag": {"Vzz_1e21_V_per_m2": 1.57, "asymmetry": 0.0}, "Au": {"Vzz_1e21_V_per_m2": -2.01, "asymmetry": 0.0, "Vzz_axis": "along c", "isotope": "197Au", "quadrupole_coupling_size_MHz": 26.5, "highest_NQR_line_MHz": 13.3}, "Ga": {"Vzz_1e21_V_per_m2": -0.44, "asymmetry": 0.0, "isotope": "69Ga", "quadrupole_coupling_size_MHz": 1.82, "highest_NQR_line_MHz": 0.908}, "Te": {"Vzz_1e21_V_per_m2": -16.7, "asymmetry": 0.44}}}, "structure": {"cell": {"a": 6.175, "c": 12.471}, "sites": [["Ag", "2a", 0, 0, 0], ["Au", "4d", 0, 0.5, 0.25], ["Ga", "2b", 0, 0, 0.5], ["Te", "8i", 0.2436, 0.2436, 0.3758]], "relaxed_in": "r²SCAN+rVV10", "starting_structure": "a calculated one from the Alexandria database"}, "ground_state": {"method": "r²SCAN+rVV10", "program": "dft", "energy_above_hull_meV_per_atom": 101, "magnetic_order": "none"}, "notes_on_the_results": {"notes": ["By Löwdin's projections in the DFT code, Au's d orbitals hold 9.70 electrons, and dxy + dx²−y² − (dxz + dyz)/2 − dz² is +0.02, with z along the axis of Vzz. These counts move charge from anions to cations, so they compare only between sites with like neighbours, and to about 0.03 electron. A positive imbalance makes Vzz more positive, but uneven p orbitals, which aren't counted, often outweigh it.", "The gradient at Au is less sure than the known error says. Those of linear gold(I) were 11 to 38% too small, and those of square-planar gold(III) up to 1.9 mm/s off, most of all where the measured one is near zero.", "At Ag, Ga and Te, a coarser mesh of k-points may change the gradient by up to a quarter, or by 0.04 × 10²¹ V/m² where it is small."]}, "run_times": {"this_property": ["r²SCAN+rVV10 single point with electric field gradients (8 atoms, 2,025 k-points): 5.0 min on 4 vCPUs (Intel Xeon).", "r²SCAN+rVV10 single point with electric field gradients on a coarser k-mesh as a check (8 atoms, 864 k-points): 54 s on 4 vCPUs (Intel Xeon).", "r²SCAN+rVV10 single point (8 atoms, 392 k-points): 38 s on 4 vCPUs (AMD EPYC).", "Together these used 26 vCPU-minutes."]}}